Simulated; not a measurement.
{"formula": "UO2Br2", "space_group": "Pnma", "property": "refractive index and optical absorption", "method": {"name": "r²SCAN with spin–orbit coupling, by independent particles, with the shift that would give HSE06's gap without the coupling, and without excitons, local fields or phonons", "program": "dft", "known_error": "In our tests it missed 15 measured gaps of compounds of Tl, Pb or Bi by 0.4 eV on average, mostly too low, and eight refractive indices were 4% too high."}, "notes": ["Each transition is smeared by 0.1 eV, which limits how well an onset is placed.", "The remaining notes are on the crystal's structure and ground state.", "Where empty 5f levels set the gap, that in r²SCAN can be far narrower than a hybrid functional's, and we haven't tested it against measurement.", "With spin–orbit coupling a gap in r²SCAN is usually too narrow, so it needn't be nearer the real one than the gap without."], "caution": "Some of these results are doubtful; see the notes after them.", "values": {"refractive_index_at_long_wavelengths": 2.15, "electronic_permittivity": 4.61, "refractive_index_at_589_nm": 2.49, "refractive_index_at_589_nm_by_polarisation": {"along a": 2.2, "along b": 3.0, "along c": 2.19}, "birefringence_at_long_wavelengths": 0.356, "birefringence_at_589_nm": 0.813, "abbe_number": null, "onset_of_direct_absorption_at_1_per_μm_eV": 2.3, "onset_above_band_gap_eV": 0.0, "onset_of_direct_absorption_at_10_per_μm_eV": 2.38, "direct_absorption_at_589_nm_per_μm": 0, "efficiency_of_an_ideal_solar_cell_0.5_μm_thick_by_direct_absorption_percent": 16.4}, "structure": {"cell": {"a": 5.93, "b": 8.93, "c": 8.914}, "sites": [["U", "4c", 0.0708, 0.25, 0.0739], ["O", "4c", 0.2822, 0.25, 0.9382], ["O", "4c", 0.3567, 0.25, 0.2787], ["Br", "8d", 0.2082, 0.5584, 0.1182]], "relaxed_in": "r²SCAN", "starting_structure": "a guess, made by putting other elements into another crystal's structure, and relaxing or resizing it with learned potentials"}, "ground_state": {"method": "r²SCAN", "program": "dft", "energy_above_hull_meV_per_atom": 0, "magnetic_order": "none"}, "notes_on_the_results": {"notes": ["Every transition is moved up by 1.09 eV, which without the coupling would make the least direct gap 2.65 eV, as in HSE06. The coupling narrows r²SCAN's least direct gap by 0.34 eV, to 1.21 eV, which the shift makes 2.30 eV. It narrows r²SCAN's band gap by 0.34 eV, and the same change turns the 2.65 eV in HSE06 into 2.30 eV.", "The polarisations' onsets lie close together: their spread, from where one reaches 1 per μm to where all do, is 0.02 eV.", "Up to 9 eV, the mean ε₂, smoothed by 0.1 eV, has peaks of 3.9 at 2.5 eV, 2.6 at 3.6 eV and 1.3 at 5.4 eV.", "The mean index rises by 0.0566 from 656 to 486 nm, for an Abbe number of 26.5, which doesn't count, since the crystal absorbs at or near those wavelengths.", "Sunlight (AM1.5G) offers 8.9 mA/cm² above the band gap of 2.30 eV, of which a film 500 nm thick on a mirror, with no reflection at its front, absorbs 8.9. With only the radiative loss of a perfect absorber with that gap, a film's efficiency would be 16.4%.", "Without the coupling, by the same functional and shift, absorption would reach 1 per μm at 2.65 eV, which is at its band gap of 2.65 eV; the index at 589 nm would be 2.36; a film's efficiency would be 9.7%.", "With an empty 5f shell, the real absorption can begin far under HSE06's gap. UO₃'s begins about 1 eV under it (Wei et al., Chem. Sci. 16, 6744, 2025), and uranyl salts absorb from 2.5 eV (Skrodzki et al., Sci. Rep. 8, 11629, 2018), though our HSE06 gives UO₂F₂ a gap of 5.0 eV. r²SCAN misplaces the f levels of uranium, so the transitions from or to them are unreliable."]}, "run_times": {"this_property": ["r²SCAN single point (20 atoms, 24 k-points): 23 s on 4 vCPUs (Intel Xeon).", "HSE06 single point with band energies (20 atoms, 36 k-points, bands at 7 k-points): 2.3 min on 32 vCPUs (AMD EPYC).", "r²SCAN+SOC single point with band energies (20 atoms, 24 k-points, with a search for the band edges over many further k-points): 28 s on 16 vCPUs (Intel Xeon).", "r²SCAN+SOC single point with independent-particle optics (20 atoms, 45 k-points, 1,215-point k-mesh for the optics, 270 empty bands): 99 min on 32 vCPUs (Intel Xeon).", "r²SCAN single point with independent-particle optics (20 atoms, 45 k-points, 1,215-point k-mesh for the optics, 215 bands): 91 s on 16 vCPUs (Intel Xeon).", "r²SCAN single point with independent-particle optics (20 atoms, 54 k-points, 215 bands, k·p interpolation between the k-points): 4.4 min on 4 vCPUs (Intel Xeon).", "Together these used 55 vCPU-hours."]}}